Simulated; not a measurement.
{"formula": "Zn2CoWO6", "space_group": "R3", "property": "lattice thermal conductivity", "of": {"temperature_K": 300}, "method": {"name": "the phonons' Boltzmann equation with three-phonon, four-phonon and isotope scattering but none by spins, and wave-like tunnelling between branches, on forces from r²SCAN+U", "program": "The DFT code, phono3py 4.13 and FourPhonon 1.3, with our own scripts for the force constants", "known_error": "In our test of r²SCAN near 300 K on 7 crystals with such strongly damped phonons, it was typically a factor of 1.4 from the measured value, and mostly too low. None of those was a metal or a magnet, or held hydrogen."}, "notes": ["The crystal is taken as perfectly ordered, and any mixing of its elements on one kind of site, as in a solid solution, would usually lower the conductivity, and greatly if their masses differ widely.", "The conductivity is a mean over directions, for the perfect lattice as it is at 0 K, whether or not that survives to this temperature.", "The force constants were fitted to the forces in 70 randomly displaced supercells, with Born charges found by perturbation theory with PBEsol+U, on the crystal as relaxed in that, with a U of 3.32 eV on Co and 6.2 eV on W.", "The forces are those of the antiferromagnetic state that was calculated, at 0 K. Heat that the spins carry is left out, and so is their scattering of phonons. That scattering would lower the lattice's part, above all where the spins are disordered. In our test at 300 K, MnF₂, MnO and MnTe, and NiO and Fe₂O₃ with a U, came out at 0.7 to 1.4 times their measured conductivities, but Cr₂O₃ at 3.4 times.", "The strongest bonds set the cubic forces' share, which says little of a loosely held atom.", "The carriers' medians are weighted by the heat that each mode carries, and that of the free path needn't be the product of the other two. These medians follow whichever modes still carry the heat, so more scattering can raise them.", "Branches are counted from the lowest at each wavevector.", "The phonons' mesh has 1,089 wavevectors, and a listed mode's share of the heat is that of all its equivalent wavevectors together. The modes nearest Γ also stand for the longer waves that the mesh misses, so their shares, and those of the lowest frequencies, depend on the mesh.", "Tunnelling between branches is in the conductivity, and is left out of the shares of the heat and of the medians.", "An element's sites are numbered in the order in which the structure lists them.", "The heat capacity and the diffusivity too are the vibrations' alone.", "Wavevectors q are in the reciprocal axes of the conventional cell.", "The values leave out spin–orbit coupling.", "The remaining notes are on the crystal's structure and ground state.", "In our tests on oxides, the gap in r²SCAN with a U missed measured ones by 0.5 eV on average, and was about as often too wide as too narrow.", "r²SCAN+U can choose the wrong magnetic order, or give one to a crystal that really has none."], "caution": "Some of these results are doubtful; see the notes after them.", "values": {"conductivity_W_per_m_K": 2.6, "conductivity_by_axis_W_per_m_K": {"a": 2.7, "b": 2.7, "c": 2.4}, "isotopically_pure_conductivity_W_per_m_K": 2.6, "conductivity_in_100_nm_grains_W_per_m_K": 2.1, "conductivity_by_axis_within_one_100_nm_grain_W_per_m_K": {"a": 2.1, "b": 2.1, "c": 1.9}, "frequency_below_which_heat_is_carried_in_100_nm_grains_cm-1": {"50%": 73, "90%": 289}, "percent_of_heat_by_the_lowest_three_branches_in_100_nm_grains": 57, "lattice_thermal_diffusivity_mm2_per_s": 0.85, "isochoric_heat_capacity_MJ_per_m3_K": 3.02, "heat_carriers": {"median_free_path_nm": 20, "median_speed_km_per_s": 2.6, "median_lifetime_ps": 6.3, "percent_of_heat_capacity_that_carries_half_the_heat": 0.47}, "frequency_below_which_heat_is_carried_cm-1": {"50%": 56, "90%": 250}, "percent_of_heat_by_frequency_cm-1": {"0 to 50": 44, "50 to 100": 29, "100 to 150": 9, "150 to 200": 5, "200 to 250": 3, "250 to 300": 3, "300 to 350": 3, "over 350": 3}, "percent_of_heat_by_branch": {"1": 11, "2": 33, "3": 22, "4": 10, "5": 2, "6": 2, "7 to 30": 19}, "modes_that_carry_the_most_heat": [{"branch": 3, "at": "q = (1/11, 0, 0)", "equivalent_wavevectors": 6, "frequency_cm-1": 41, "speed_km_per_s": 5.8, "lifetime_ps": 14, "percent_of_heat": 8.0}, {"branch": 2, "at": "q = (1/11, 0, 0)", "equivalent_wavevectors": 6, "frequency_cm-1": 21, "speed_km_per_s": 3.0, "lifetime_ps": 42, "percent_of_heat": 6.4}, {"branch": 1, "at": "q = (1/11, 0, 0)", "equivalent_wavevectors": 6, "frequency_cm-1": 19, "speed_km_per_s": 2.8, "lifetime_ps": 36, "percent_of_heat": 4.6}, {"branch": 2, "at": "q = (1/11, 0, 1/3)", "equivalent_wavevectors": 6, "frequency_cm-1": 33, "speed_km_per_s": 2.8, "lifetime_ps": 25, "percent_of_heat": 3.5}, {"branch": 3, "at": "q = (0, 0, 1/3)", "equivalent_wavevectors": 2, "frequency_cm-1": 45, "speed_km_per_s": 5.2, "lifetime_ps": 17, "percent_of_heat": 3.4}, {"branch": 2, "at": "q = (0, 1/11, 1/3)", "equivalent_wavevectors": 6, "frequency_cm-1": 33, "speed_km_per_s": 2.9, "lifetime_ps": 21, "percent_of_heat": 2.9}, {"branch": 2, "at": "q = (1/11, 1/11, 0)", "equivalent_wavevectors": 6, "frequency_cm-1": 36, "speed_km_per_s": 3.0, "lifetime_ps": 18, "percent_of_heat": 2.2}, {"branch": 4, "at": "q = (1/11, 1/11, 0)", "equivalent_wavevectors": 6, "frequency_cm-1": 72, "speed_km_per_s": 5.0, "lifetime_ps": 5.6, "percent_of_heat": 1.9}], "heat_capacity_weighted_anharmonic_linewidth_percent_of_frequency": 5.2, "cubic_forces_at_classical_thermal_displacements_percent_of_harmonic": 17, "four_phonon_percent_of_heat_carrying_phonons_scattering": 14, "tunnelling_percent_of_conductivity": 20}, "structure": {"cell": {"a": 5.184, "c": 13.841}, "sites": [["Zn", "3a", 0, 0, 0], ["Zn", "3a", 0, 0, 0.4615], ["Co", "3a", 0, 0, 0.7103], ["W", "3a", 0, 0, 0.2124], ["O", "9b", 0.0147, 0.645, 0.9471], ["O", "9b", 0.0494, 0.3676, 0.7831]], "relaxed_in": "r²SCAN+U (U = 2.3 eV on Co and 3 eV on W)", "starting_structure": "a calculated one from the Materials Project"}, "ground_state": {"method": "r²SCAN+U", "program": "dft", "energy_above_hull_meV_per_atom": 57, "magnetic_order": "antiferromagnetic"}, "notes_on_the_results": {"notes": ["The conductivity would be 18% higher without four-phonon scattering, and unchanged in the relaxation-time approximation.", "Our own correction for the longest sound waves, which phono3py's mesh samples poorly, gives 12% of the conductivity.", "The grains' walls are taken to scatter every phonon. The conductivity in grains includes 0.51 W/(m K) of tunnelling, which was calculated again with the walls' scattering added to the modes' widths. The values by axis within one grain include tunnelling.", "Tunnelling isn't calculated again for the mean values without four-phonon scattering and with one isotope of each element, but is held at 0.51 W/(m K).", "By the fitted force constants, the lowest optical mode at Γ is 61 cm⁻¹, moving the atoms mostly along c, with 84% of its kinetic energy on Zn (83% on Zn2); and the lowest mode of the waves that double the cell, at q = (1/2, 0, 1/2), is 44 cm⁻¹, moving the atoms mostly along c, with 90% of its kinetic energy on Zn (85% on Zn2). A mode can be low because its atoms are heavy, so these shares needn't show which atom is held most loosely.", "At 300 K its phonons are strongly damped. Heat then also shifts their frequencies, which is left out, and can change the value by a third or more.", "A separate calculation of its harmonic spectrum, by frozen waves, found no imaginary mode at its own wavevectors.", "The remaining notes are on the crystal's structure and ground state.", "The crystal's relaxation began in space group P1 with 10 atoms in the primitive cell, and ended within 0.03 Å of the higher symmetry of space group R3."]}, "run_times": {"this_property": ["Drawing of randomly displaced supercells: 2 s on 4 vCPUs (AMD EPYC).", "r²SCAN+U single point, 74 runs (spin-polarised): from 15 s (60 atoms, 6 k-points) to 18 min (100 atoms, 6 k-points) on 16 vCPUs, summing to 1.7 h.", "PBEsol+U single point, 4 runs (20 atoms, spin-polarised): from 12 s to 18 s (both of those: 49 k-points) on 4 vCPUs (Intel Xeon), summing to 56 s.", "PBEsol+U single point (20 atoms, 196 k-points, spin-polarised): 16 s on 16 vCPUs (Intel Xeon).", "PBEsol+U search for the lowest filling of the orbitals, 2 runs (20 atoms, 16 k-points, spin-polarised, light settings): 8 to 71 s each on 4 vCPUs (Intel Xeon).", "PBEsol+U relaxation (20 atoms, 49 k-points, spin-polarised, 7 steps): 9 s on 16 vCPUs (Intel Xeon).", "PBEsol+U single point with band energies, 2 runs (20 atoms, 196 k-points, spin-polarised): 19 s (bands at 14 k-points) and 35 s (bands at 48 k-points) on 16 vCPUs (Intel Xeon).", "PBEsol+U DFPT permittivity and Born charges with their ground state (20 atoms, 81 k-points, further k-points of its own for the field's response, spin-polarised): 83 s on 16 vCPUs (Intel Xeon).", "phono3py and FourPhonon, phonon Boltzmann transport with three-phonon scattering and randomly sampled four-phonon processes, after a fit of force constants to given forces (10 atoms, 1,089 three-phonon q-points): 5.0 min on 16 vCPUs (AMD EPYC).", "Together these used 29 vCPU-hours."]}}